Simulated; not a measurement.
{"formula": "C26H10F2N4S2", "space_group": "P-1", "property": "Bader charges", "method": {"name": "r²SCAN+rVV10, with Bader's analysis of the density", "program": "our DFT code", "known_error": "In our tests on over 100 crystals, our DFT code's and VASP's mean charges of an element differed by 0.01 e in the median, and by about 0.3 e at most, in perchlorates, where our DFT code's match a calculation with all the electrons."}, "notes": ["Sites are numbered by element in the order of the structure's list, and are given only where an element's atoms differ by 0.05 e or more.", "A Bader charge is not an oxidation state: in a salt it's usually smaller, and in an alloy it also counts how the atoms share the space.", "Our own script averages the atoms' charges, and gives any maximum of the density on a bond between two like atoms of a non-metal or metalloid to those atoms."], "caution": "The crystal's structure or ground state is in some doubt; see the notes after the results.", "structure": {"cell": {"a": 6.921, "b": 7.755, "c": 9.042, "alpha": 80.58, "beta": 89.48, "gamma": 86.77}, "sites": [["C", "2i", 0.0047, 0.4483, 0.3568], ["C", "2i", 0.0482, 0.6631, 0.5204], ["C", "2i", 0.0567, 0.6202, 0.3718], ["C", "2i", 0.1137, 0.7386, 0.2483], ["C", "2i", 0.13, 0.6905, 0.1039], ["C", "2i", 0.1612, 0.913, 0.2524], ["C", "2i", 0.3065, 0.0301, 0.7415], ["C", "2i", 0.3174, 0.1003, 0.8744], ["C", "2i", 0.3531, 0.1273, 0.6054], ["C", "2i", 0.3741, 0.269, 0.8745], ["C", "2i", 0.416, 0.2967, 0.6021], ["C", "2i", 0.4241, 0.3669, 0.7379], ["C", "2i", 0.4749, 0.4214, 0.4799], ["H", "2i", 0.0051, 0.4065, 0.248], ["H", "2i", 0.2584, 0.8989, 0.7473], ["H", "2i", 0.2797, 0.0221, 0.9798], ["H", "2i", 0.3409, 0.0758, 0.5015], ["H", "2i", 0.3779, 0.3223, 0.9779], ["N", "2i", 0.1488, 0.6558, 0.9845], ["N", "2i", 0.2016, 0.0573, 0.2448], ["S", "2i", 0.5003, 0.4192, 0.2894], ["F", "2i", 0.0985, 0.8226, 0.5358]], "relaxed_in": "r²SCAN+rVV10", "starting_structure": "a measured one from the Crystallography Open Database"}, "values": {"mean_charges_e": {"C": 0.18, "H": 0.1, "N": -1.22, "S": 0.29, "F": -0.68}, "charges_of_unlike_sites_e": {"C1": 0.07, "C2": 0.54, "C3": 0.07, "C4": 0.21, "C5": 0.96, "C6": 0.97, "C7": -0.02, "C8": -0.03, "C9": -0.03, "C10": 0.0, "C11": 0.02, "C12": -0.22, "C13": -0.2, "H1": 0.16, "H2": 0.09, "H3": 0.07, "H4": 0.09, "H5": 0.09}, "mean_basin_volumes_Å3": {"C": 9.6, "H": 6.1, "N": 22.3, "S": 24.7, "F": 13.8}}, "ground_state": {"method": "r²SCAN+rVV10", "program": "our DFT code", "energy_above_hull_meV_per_atom": 371, "magnetic_order": "none"}, "notes_on_the_results": {"notes": ["The remaining notes are on the crystal's structure and ground state.", "Its volume ends 7% smaller than in the measured structure from which it began. The calculation leaves out thermal and zero-point expansion.", "In our tests on crystals of molecules, so narrow a gap in r²SCAN+rVV10 was typically 25 to 40% narrower than HSE06's, which may itself be too narrow."]}, "run_times": {"this_property": ["Our DFT code, r²SCAN+rVV10 single point with Bader charges (44 atoms, 90 k-points): 29 s on 16 vCPUs (AMD EPYC)."]}}